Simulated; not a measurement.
{"formula": "Ba3Dy4O9", "space_group": "R32", "property": "lattice thermal conductivity", "of": {"temperature_K": 300}, "method": {"name": "harmonic phonons by finite displacements in r²SCAN", "program": "Our DFT code for the forces and phonopy 4.13 for the interpolation, with our own scripts for the force constants and sums", "known_error": "In our tests of r²SCAN, 11 of 136 crystals with a measured structure had an imaginary mode, and in 7 crystals whose lowest mode was at 20i to 73i cm⁻¹, VASP's lay within 9 cm⁻¹ of it."}, "notes": ["Wavevectors q are in the reciprocal axes of the conventional cell.", "Our tests of these vibrations against measurement had no crystal with a partly filled 4f shell in the core.", "The remaining notes are on the crystal's structure and ground state.", "A measured crystal that otherwise matches it is reported with a distortion to a lower symmetry, which the calculated one lacks.", "Dy is calculated as trivalent, with its 4f electrons held in the core, so their moment and levels are left out. Its PAW file is pslibrary's, regenerated with an added f projector that was set by agreement with VASP.", "The gap in r²SCAN is usually too narrow, but the 4f levels that are left out, above all Pr's and Tb's, can really lie inside a wide gap, and make the real one narrower still."], "caution": "Some of these results are doubtful; see the notes after them.", "values": {"conductivity_W_per_m_K": null}, "structure": {"cell": {"a": 6.094, "c": 25.412}, "sites": [["Ba", "3a", 0, 0, 0], ["Ba", "6c", 0, 0, 0.4171], ["Dy", "6c", 0, 0, 0.1565], ["Dy", "6c", 0, 0, 0.2819], ["O", "9d", 0.5647, 0, 0], ["O", "18f", 0.0138, 0.4445, 0.4439]], "relaxed_in": "r²SCAN", "starting_structure": "a measured one from the Crystallography Open Database"}, "ground_state": {"method": "r²SCAN", "program": "our DFT code", "energy_above_hull_meV_per_atom": 21, "magnetic_order_without_4f_moments": "none"}, "notes_on_the_results": {"notes": ["No conductivity was calculated, since the Boltzmann equation needs every phonon to be real.", "There are imaginary modes at 1 of the 4 wavevectors that were calculated. The lowest calculated mode is 16i cm⁻¹ at q = (0, 1/2, 1). It has 93% of its kinetic energy on Ba, and moves the atoms mostly along c. Ba moves furthest. So the crystal would probably distort at 0 K, unless zero-point motion prevents it. Heat can make such a structure stable, which harmonic phonons can't show.", "The remaining notes are on the crystal's structure and ground state.", "The crystal's relaxation began in space group R3 with 16 atoms in the primitive cell, and ended within 0.03 Å of the higher symmetry of space group R32."]}, "run_times": {"this_property": ["Our DFT code, r²SCAN single point, 78 runs: from 17 s (16 atoms, 32 k-points) to 44 s (32 atoms, 16 k-points) on 4 vCPUs (AMD EPYC), summing to 44 min.", "Our DFT code, r²SCAN DFPT permittivity and Born charges with their ground state (16 atoms, 32 k-points, 144-point k-mesh for the field's response in a reduced basis): 2.4 min on 16 vCPUs (AMD EPYC).", "phonopy, phonon spectrum and thermal properties from given force constants (16 atoms): 4 s on 4 vCPUs (AMD EPYC).", "phonopy, phonon density of states from given force constants (16 atoms): 3 s on 4 vCPUs (AMD EPYC).", "Together these used 3.6 vCPU-hours."]}}